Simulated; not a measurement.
{"formula": "K2Ge3Br8", "space_group": "C2/m", "property": "effective masses", "method": {"name": "r²SCAN+rVV10 without spin–orbit coupling or phonons, as the bare bands' conductivity masses, averaged over each edge's carriers at 300 K", "program": "The DFT code and BoltzTraP2 26.3.1", "known_error": "We have no test on bands as narrow as its holes', whose masses depend strongly on the functional, and whose real carriers often hop as small polarons, while in our tests the electrons' masses of 12 semiconductors were 8% off HSE06's."}, "notes": ["A carrier's mass is the harmonic mean over directions.", "The distance to the next band is the least at one k-point, among the states within 0.1 eV of the edge.", "Coordinates of k are in the reciprocal axes of the conventional cell.", "The remaining notes are on the crystal's structure and ground state.", "The gap of a halide in r²SCAN+rVV10 is typically 25 to 35% too narrow, by our tests."], "values": {"electron_mass_mₑ": 0.57, "electron_masses_by_direction_mₑ": {"along b": 0.34, "along c": 0.57, "normal to the bc plane": 1.9}, "electron_density_of_states_mass_mₑ": 0.67, "effective_density_of_conduction_states_at_300_K_per_cm3": 1.4e+19, "conduction_bottom_at": "zone-boundary point k = (1, 0, 0)", "distance_to_the_next_conduction_band_eV": 0.74, "hole_mass_mₑ": 3.6, "hole_masses_by_direction_mₑ": {"along b": 1.9, "at 11° from a": 6.0, "at 11° from the normal to the ab plane": 7.6}, "hole_density_of_states_mass_mₑ": 6.1, "effective_density_of_valence_states_at_300_K_per_cm3": 3.7e+20, "valence_top_at": "near k = (0, 0.53, 0)", "distance_to_the_next_valence_band_eV": 0.02}, "structure": {"cell": {"a": 15.672, "b": 8.075, "c": 7.135, "beta": 107.25}, "sites": [["K", "4i", 0.2584, 0, 0.8268], ["Ge", "2a", 0, 0, 0], ["Ge", "4h", 0, 0.2584, 0.5], ["Br", "4i", 0.1134, 0, 0.3893], ["Br", "4i", 0.3923, 0, 0.5584], ["Br", "8j", 0.1039, 0.2436, 0.8935]], "relaxed_in": "r²SCAN+rVV10", "starting_structure": "a calculated one from the Alexandria database"}, "ground_state": {"method": "r²SCAN+rVV10", "program": "dft", "energy_above_hull_meV_per_atom": 41, "magnetic_order": "none"}, "run_times": {"this_property": ["r²SCAN+rVV10 single point with band energies, 6 runs (13 atoms, 24 k-points): from 9 s (bands at 40 k-points) to 23 s (bands at 320 k-points) on 16 vCPUs (Intel Xeon), summing to 1.8 min.", "r²SCAN+rVV10 single point with band energies (13 atoms, 24 k-points, bands at 1 k-point): 10 s on 4 vCPUs (Intel Xeon).", "BoltzTraP2, band interpolation and Boltzmann transport (13 atoms, 4 bands, 603 irreducible k-points): 17 s on 4 vCPUs (AMD EPYC).", "Together these used 30 vCPU-minutes."]}}